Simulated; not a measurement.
{"formula": "CrCl3", "space_group": "C2/m", "property": "each d shell's own U and V, and the gap and moments with them", "method": {"name": "linear response for U and V, starting from the crystal as relaxed in r²SCAN+U+rVV10 (U = 1 eV on Cr)", "program": "dft", "settings": {"element": "Cr"}, "run_in": "PBEsol+U+V", "as_run": ["The DFT code calculated U and V by linear response in PBEsol, in the ground state's magnetic order and with no atom moved, and repeated that until they were self-consistent."], "by_quantity": ["band gap, spin moment of Cr: PBEsol with its own U and V"], "in_general": "U, the repulsion within a d shell, and V, that with the ligands' p shells, come from their occupations' response to shifted levels, self-consistently in PBEsol, on the ground state's structure and magnetic order. A U belongs to its functional and orbitals, here the 2+ ions'. Gaps missed measured ones by 0.7 eV on average. A 3d oxide's valence top can be falsely O p, as in LiCoO₂. The DFT code calculates the states, their responses and each U and V. Our own scripts take means, gaps and orbitals' shares from its outputs, and the middle of any V that it gives only as a range.", "caveats": ["U and V are calculated, but the orbitals on which they act were chosen here partly for giving gaps nearer to some measured ones, perhaps including this crystal's.", "An early structure has it in P3₂12. This is the accepted one at room temperature, in C2/m."]}, "notes": ["The DFT code calculated U and V by linear response in PBEsol, in the ground state's magnetic order and with no atom moved, and repeated that until they were self-consistent."], "values": {"mean_U_by_linear_response_in_eV": 5.6, "mean_V_to_the_ligands_by_linear_response_in_eV": 0.28, "band_gap_by_PBEsol+U+V_in_eV": 2.5, "largest_moment_of_an_atom_by_PBEsol+U+V_in_μB": 2.89, "d_share_of_the_valence-band_top_by_PBEsol+U+V_in_%": 5}, "structure": {"cell": {"a": 5.976, "b": 10.345, "c": 6.086, "beta": 108.55}, "sites": [["Cr", "4g", 0, 0.1666, 0], ["Cl", "4i", 0.2211, 0, 0.2331], ["Cl", "8j", 0.251, 0.3236, 0.2307]], "relaxed_in": "r²SCAN+U+rVV10 (U = 1 eV on Cr)", "starting_structure": "a calculated one from the Materials Project"}, "notes_on_the_results": {"notes": ["U: Cr 5.60 eV. V: Cr–Cl 0.28 eV at 2.35 Å.", "Raising the d levels of one Cr atom drives electrons out of its shell at 0.277 per eV with the potential held, and at 0.106 once the other electrons have responded. U is roughly the difference of those two rates' reciprocals.", "Occupations of the natural d orbitals, out of 1: Cr, 4.22 electrons, majority 0.99 × 3, 0.38 × 2 and minority 0.18 × 2, 0.04 × 3.", "Band gap: U and V give 2.50 eV, the same U alone gives 2.32 eV, and plain PBEsol gives 1.47 eV.", "Moments within atomic spheres, with U and V, with the same U alone and with neither, in turn: Cr 2.89, 2.91 and 2.65 μB.", "Within 0.3 eV of the k-mesh's band edges, the valence band is 95% Cl p and 5% Cr d, and the conduction band 62% Cr d and 35% Cl p. Here d is counted on the 2+ ions' orbitals.", "The valence band's top has the majority spin, by 0.16 eV, and the conduction band's bottom has the majority spin, by 2.03 eV."]}, "run_times": {"this_calculation": ["PBEsol+U+V self-consistent Hubbard parameters by DFPT with ground states and bands (8 atoms, 2×2×2 k-mesh, 12-point q-mesh, spin-polarised): 4.4 min on 16 vCPUs (AMD EPYC)."]}}